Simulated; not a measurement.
{"formula": "InI", "space_group": "Cmcm", "property": "the band gap as a Kohn–Sham gap plus an explicit derivative discontinuity", "method": {"name": "the GLLB-SC potential, starting from the crystal as relaxed in r²SCAN+rVV10", "program": "GPAW 26.7.0", "run_in": "GLLB-SC", "in_general": "Kuisma and colleagues' potential (2010) models exact exchange, and jumps when an electron is added. It runs self-consistently on the ground state's structure, in any antiferromagnetic order, without spin–orbit coupling. Against measured gaps (Tran and Blaha's list, 2017), at measured cells, ours err by 0.35 eV without bias for 29 common s–p semiconductors. They average 0.8 eV too high for 19 wide-gap insulators, and 0.9 too low for four copper(I) compounds. GPAW gives the levels and the discontinuity, and our own scripts find the band edges. Any check in JDFTx uses pseudopotentials from an atomic solver of our own, since it can't read GPAW's files."}, "values": {"band_gap_in_GLLB-SC_in_eV": 1.72, "excess_of_the_least_direct_gap_over_the_band_gap_in_GLLB-SC_in_eV": 0.16}, "structure": {"cell": {"a": 4.831, "b": 12.653, "c": 4.711}, "sites": [["In", "4c", 0, 0.0995, 0.25], ["I", "4c", 0, 0.353, 0.25]], "relaxed_in": "r²SCAN+rVV10", "starting_structure": "a measured one from the Crystallography Open Database"}, "notes_on_the_results": {"notes": ["Band gap in GLLB-SC, by GPAW, on the structure that r²SCAN+rVV10 gave: 1.72 eV, indirect, from a point near k = (0.42, 1, 0) to a point near k = (0, 1, 0.32). The least direct gap is 1.87 eV, at a point near k = (0, 1, 0.31). Here k is in the reciprocal axes of the conventional cell.", "The Kohn–Sham levels lie 1.18 eV apart, and the derivative discontinuity raises the empty ones by 0.53 eV.", "Band gap in r²SCAN+rVV10 itself, by our DFT code in the ground state: 1.23 eV, indirect, from a point near k = (0.42, 1, 0) to a point near k = (0, 1, 0.32)."]}, "run_times": {"this_calculation": ["GPAW, GLLB-SC ground state and band-edge search (4 atoms, 75 k-points): 51 s on 16 vCPUs (AMD EPYC)."]}}